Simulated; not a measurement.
{"formula": "Au3SnBi2", "space_group": "Cmcm", "property": "Mössbauer parameters", "of": {"nucleus": "197Au"}, "method": {"name": "r²SCAN+rVV10", "program": "dft", "known_error": "Those of linear gold(I) were 11 to 38% too small, and those of square-planar gold(III) up to 1.9 mm/s off, most of all where the measured one is near zero."}, "notes": ["Spin–orbit coupling is left out, which can move the gradients at and beside Au, Sn and Bi. In our tests it moved some heavy elements' by next to nothing, and Bi's in Bi₂Se₃ by over half."], "caution": "Some of these results are doubtful; see the notes after them.", "structure": {"cell": {"a": 13.603, "b": 7.736, "c": 5.554}, "sites": [["Au", "4a", 0, 0, 0], ["Au", "8e", 0.3481, 0, 0], ["Sn", "4c", 0, 0.3241, 0.25], ["Bi", "8g", 0.1718, 0.8377, 0.25]], "relaxed_in": "r²SCAN+rVV10", "starting_structure": "a calculated one from the Alexandria database"}, "values": {"sites": {"Au1": {"isomer_shift_mm_per_s": null, "quadrupole_splitting_mm_per_s": -1.36, "Vzz_1e21_V_per_m2": -12.9, "asymmetry": 0.04, "Vzz_axis": "towards a neighbouring Au"}, "Au2": {"isomer_shift_mm_per_s": null, "quadrupole_splitting_mm_per_s": -1.45, "Vzz_1e21_V_per_m2": -13.5, "asymmetry": 0.28, "Vzz_axis": "along c (towards a neighbouring Au)"}}}, "ground_state": {"method": "r²SCAN+rVV10", "program": "dft", "energy_above_hull_meV_per_atom": 0, "magnetic_order": "none"}, "notes_on_the_results": {"notes": ["The parameters are for atoms at rest. Velocities are for the γ ray of 77.3 keV. The splitting has the sign of eQVzz, for the ground level's tabulated quadrupole moment Q of +547 mb (Stone, IAEA, INDC(NDS)-0833, 2021). A site's number counts its element's sites in the structure's order.", "At Au1 the isomer shift comes out as +2.08 mm/s.", "At Au1, a coarser mesh of k-points changes the quadrupole splitting by 0.08 mm/s.", "At Au2 the isomer shift comes out as +2.19 mm/s.", "By Löwdin's projections in the DFT code, Au1's d orbitals hold 9.65 electrons, and dxy + dx²−y² − (dxz + dyz)/2 − dz² is 0.00, with z along the axis of Vzz; Au2's d orbitals hold 9.65 electrons, and dxy + dx²−y² − (dxz + dyz)/2 − dz² is 0.00, with z along the axis of Vzz. These counts move charge from anions to cations, so they compare only between sites with like neighbours, and to about 0.03 electron. A positive imbalance makes Vzz more positive, but uneven p orbitals, which aren't counted, often outweigh it.", "The isomer shift is against a source in Pt, from the density at the nucleus by a straight line that is fitted to the measured shifts of 12 sites. It misses those by nearly a fifth of their range, so the shift isn't given as a value."]}, "run_times": {"this_property": ["r²SCAN+rVV10 single point with electric field gradients (12 atoms, 720 k-points): 4.3 min on 4 vCPUs (Intel Xeon).", "r²SCAN+rVV10 single point with electric field gradients on a coarser k-mesh as a check (12 atoms, 320 k-points): 87 s on 4 vCPUs (Intel Xeon).", "r²SCAN+rVV10 single point (12 atoms, 320 k-points): 23 s on 16 vCPUs (AMD EPYC).", "Together these used 29 vCPU-minutes."]}}